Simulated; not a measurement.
{"material": "CuS₂ on GaN(10-10)", "family": "contacts to nitride semiconductors", "design": {"semiconductor": "GaN", "face": "(10-10)", "contact": "CuS2"}, "name": "CuS₂ on GaN(10-10)", "semiconductor": "GaN", "semiconductor_face": "(10-10)", "contact": "CuS2", "contact_structure": "relaxed from COD 9000742", "contact_space_group": "Pa-3", "spin": "none, so any magnetic order is left out", "terminating_element": null, "segregated_element": null, "method": "Periodic cells of alternating semiconductor and contact, each with two interfaces and its own orientation of the contact, which takes the strain. The learned potential PET-MAD chose each cell's endings and arrangement. Our DFT code then relaxed all but the semiconductor's middle in r²SCAN (PAW, 480 eV). A barrier joins r²SCAN's Fermi level to the bulk's HSE06 band edges through the electrostatic potential in that middle, with spin–orbit coupling in the valence edge. It and the interface energy are means of the cell's two interfaces. The interface energy is against the bulk semiconductor and the strained contact, whose strain energy is the learned potential's, at the chemical potentials given, which are in the middle of any range that is left free, and against the pure element for any added atoms. That with no reservoir has each cell at the potentials that favour it least, of those that the two crystals allow. A relaxation has settled once its forces are under 0.12 eV/Å and the next step promises under 0.03 eV, or once they are under 0.35 eV/Å and two steps have gained under 0.03 eV.", "check_against_measurements": {"summary": "This method failed its comparison with measurements on such contacts. Against published electron barriers of 13 contacts on GaN and AlN, it was 1.16 eV off (root mean square), though studies of n-type and p-type layers differ by more than that among themselves. Within one study, the difference between two contacts was 1.00 eV off, which is worse than the 0.42 eV of predicting none. AlGaN₂, BN, most compounds and interface energies are unchecked. That comparison came before the search was made to favour stoichiometric faces, and a rerun of most of its cases was still worse than predicting none. The calculated gaps of GaN and AlN are 3.15 and 5.61 eV, against a measured 3.43 (Liu et al., MRS Proceedings) and 6.02 (Physical Review B 82, 075208, 2010). So these values are this method's, and aren't known to be a real contact's.", "properties": {}}, "notes": ["every interface is clean and at 0 K; the search lets the outer 3 to 4 Å of each crystal mix, which for a reactive metal can take up most or all of the contact, as that may be only 11 Å thick", "the search is short and can miss the lowest arrangement, and the barriers have no image lowering or band bending", "the k-mesh is shifted to leave out the zone's centre, so states at a band's very edge aren't sampled; a negative barrier means that the Fermi level lies in the band, and its size is rough", "VASP supplied the band edges' small steps from the k-mesh to the true extrema, and the spin–orbit shift", "in choosing the cells, any more or less N than a stoichiometric face has was priced at whichever end of the semiconductor's range of chemical potentials favours it least"], "electron_barrier_eV": 1.13, "hole_barrier_eV": 2.02, "hse06_band_gap_eV": 3.15, "interface_energy_J_per_m2": 0.85, "interface_energy_with_no_reservoir_J_per_m2": 1.1, "values_are": "means over the cells", "cells_without_a_result": 0, "barrier_standard_error_eV": 0.19, "barrier_standard_error_is": "from the 0.27 eV by which such a contact's cells usually scatter", "chemical_potentials_against_the_elements_eV": {"Ga": -0.65, "N": -0.65, "Cu": -0.28, "S": -0.14}, "cells": [{"contact_face": "(100)", "contact_strains_percent": [5.9, -6.6], "area_angstrom2": 66.2, "formula": "Cu24Ga64N62S43", "electron_barrier_eV": 1.1, "hole_barrier_eV": 2.05, "interface_energy_J_per_m2": 0.77, "rough_electron_barriers_at_the_semiconductors_upper_and_lower_faces_from_the_field_in_its_middle_eV": [0.94, 1.27], "k_mesh": [4, 4, 1], "largest_force_eV_per_angstrom": 0.067, "relaxation_settled": true, "thickest_mixed_layer_angstrom": 0.0, "contact_atoms": 67, "contact_atoms_over_3.6_angstrom_from_the_semiconductors": 50, "structure_from_the_learned_potential": {"lattice_angstrom": [[3.188, 5.194, 0.0], [-9.565, 5.194, 0.0], [3.501, -1.973, 39.724]], "species": ["S", "S", "S", "S", "S", "Cu", "Cu", "S", "S", "S", "S", "S", "Cu", "Cu", "Cu", "S", "Ga", "Ga", "Ga", "N", "N", "Ga", "N", "N", "N", "Ga", "N", "Ga", "Ga", "N", "Ga", "Ga", "N", "Ga", "Ga", "N", "Ga", "N", "N", "N", "N", "N", "N", "Ga", "Ga", "Ga", "Ga", "Ga", "N", "Ga", "N", "Ga", "N", "Ga", "N", "Ga", "N", "Ga", "N", "Ga", "N", "Ga", "N", "Ga", "N", "Ga", "N", "Ga", "N", "Ga", "N", "Ga", "N", "Ga", "N", "Ga", "N", "Ga", "N", "Ga", "N", "Ga", "N", "Ga", "N", "Ga", "N", "Ga", "N", "Ga", "N", "Ga", "N", "Ga", "N", "Ga", "N", "Ga", "N", "Ga", "N", "Ga", "N", "Ga", "N", "Ga", "N", "Ga", "N", "Ga", "N", "Ga", "Ga", "Ga", "Ga", "N", "N", "N", "N", "Ga", "N", "N", "N", "Ga", "N", "Ga", "Ga", "N", "Ga", "Ga", "Ga", "Ga", "N", "N", "N", "N", "N", "Ga", "Ga", "N", "Ga", "Ga", "S", "S", "Cu", "Cu", "S", "Cu", "S", "S", "S", "S", "S", "Cu", "Cu", "Cu", "Cu", "S", "S", "S", "S", "S", "S", "S", "S", "Cu", "Cu", "Cu", "Cu", "S", "S", "S", "S", "S", "S", "S", "S", "Cu", "Cu", "Cu", "Cu", "S", "S", "S", "S", "S", "S", "S", "S", "Cu", "Cu", "Cu", "Cu"], "cartesian_positions_angstrom": [[-0.037, 1.681, -15.471], [-4.598, 7.644, -15.532], [0.127, 5.061, -15.52], [-4.922, 4.402, -15.471], [-2.592, 2.901, -13.958], [-3.771, 4.724, -13.464], [-0.009, 6.003, -13.441], [-7.031, 8.986, -13.203], [-7.245, 5.463, -12.48], [2.005, 5.664, -12.355], [-1.89, 5.588, -12.367], [-5.163, 6.08, -12.327], [-1.732, 3.192, -12.018], [-5.298, 8.388, -11.968], [-7.85, 7.424, -11.723], [-4.779, 3.164, -10.606], [1.616, 5.108, -10.127], [-4.794, 5.375, -10.119], [-1.598, 5.181, -10.084], [-1.542, 3.254, -10.093], [1.574, 3.202, -10.069], [-7.945, 5.197, -10.047], [-4.84, 8.478, -10.046], [0.028, 5.813, -9.238], [-0.005, 0.629, -9.201], [0.004, 2.582, -9.208], [-3.196, 5.856, -9.191], [-3.057, 2.55, -9.202], [-3.298, 7.801, -9.186], [-6.369, 5.87, -9.157], [-6.409, 7.836, -9.156], [0.008, 5.169, -7.364], [-3.194, 3.226, -7.382], [-3.196, 5.18, -7.348], [-6.375, 10.387, -7.342], [-3.182, 8.436, -7.361], [-6.372, 5.198, -7.327], [-0.005, 3.223, -7.346], [-6.382, 8.437, -7.309], [-1.592, 5.823, -6.458], [1.587, 5.834, -6.445], [-7.97, 5.835, -6.432], [-4.775, 5.835, -6.432], [-1.591, 7.778, -6.45], [-1.594, 2.595, -6.432], [-7.979, 7.793, -6.421], [-4.783, 7.795, -6.422], [-1.592, 5.196, -4.6], [-1.598, 3.239, -4.602], [1.594, 5.195, -4.596], [1.592, 3.24, -4.59], [-4.781, 5.19, -4.59], [-4.782, 3.232, -4.613], [-7.972, 5.195, -4.59], [-4.779, 8.434, -4.594], [-3.188, 2.599, -3.682], [0.0, 5.836, -3.682], [0.0, 2.599, -3.682], [0.0, 0.642, -3.682], [-3.188, 7.792, -3.682], [-3.188, 5.836, -3.682], [-6.377, 7.792, -3.682], [-6.377, 5.836, -3.682], [0.0, 5.196, -1.841], [0.0, 3.239, -1.841], [0.0, 0.002, -1.841], [-6.377, 8.433, -1.841], [-3.188, 5.196, -1.841], [-3.188, 3.239, -1.841], [-6.377, 5.196, -1.841], [-3.188, 8.433, -1.841], [-1.594, 2.599, -0.92], [1.594, 5.836, -0.92], [1.594, 2.599, -0.92], [-7.971, 5.836, -0.92], [-4.783, 2.599, -0.92], [-1.594, 5.836, -0.92], [-4.783, 7.792, -0.92], [-4.783, 5.836, -0.92], [1.594, 5.196, 0.92], [1.594, 3.239, 0.92], [-7.971, 5.196, 0.92], [-4.783, 8.433, 0.92], [-1.594, 5.196, 0.92], [-1.594, 3.239, 0.92], [-4.783, 5.196, 0.92], [-4.783, 3.239, 0.92], [0.0, 2.599, 1.841], [0.0, 0.642, 1.841], [-6.377, 7.792, 1.841], [-6.377, 5.836, 1.841], [-3.188, 2.599, 1.841], [0.0, 5.836, 1.841], [-3.188, 7.792, 1.841], [-3.188, 5.836, 1.841], [0.0, 0.002, 3.682], [-6.377, 8.433, 3.682], [-6.377, 5.196, 3.682], [-3.188, 8.433, 3.682], [0.0, 5.196, 3.682], [0.0, 3.239, 3.682], [-3.188, 5.196, 3.682], [-3.188, 3.239, 3.682], [1.59, 2.602, 4.581], [-7.97, 5.842, 4.585], [-4.777, 7.787, 4.578], [-4.78, 5.83, 4.607], [-1.593, 2.604, 4.604], [1.589, 5.843, 4.604], [-4.783, 2.601, 4.606], [-1.596, 5.836, 4.616], [-7.979, 5.193, 6.406], [-4.784, 5.19, 6.437], [-1.588, 5.193, 6.448], [1.599, 5.206, 6.436], [1.583, 3.252, 6.412], [-4.768, 8.431, 6.408], [-1.593, 3.239, 6.467], [-4.784, 3.235, 6.473], [-6.377, 7.786, 7.27], [0.011, 0.655, 7.33], [-6.384, 5.825, 7.333], [-3.184, 5.851, 7.379], [0.023, 2.597, 7.361], [-0.012, 5.833, 7.396], [-3.186, 2.591, 7.376], [-3.208, 7.806, 7.371], [-6.35, 8.445, 9.047], [-3.207, 5.207, 9.177], [-6.499, 5.213, 9.169], [-6.334, 10.4, 9.18], [0.126, 5.159, 9.213], [-3.156, 3.266, 9.23], [0.058, 3.238, 9.246], [-3.272, 8.435, 9.252], [1.658, 5.795, 10.074], [-4.837, 5.793, 10.087], [-1.528, 2.525, 10.11], [-7.84, 7.8, 10.102], [-7.983, 5.894, 10.13], [-4.902, 7.822, 10.162], [-4.804, 2.89, 10.195], [-1.593, 5.857, 10.696], [-4.972, 4.856, 11.588], [1.729, 5.359, 12.014], [-8.315, 5.421, 12.004], [-6.204, 8.415, 12.006], [-3.207, 3.793, 12.35], [-1.433, 2.523, 12.394], [1.249, 4.479, 14.06], [-8.559, 6.142, 14.094], [-3.514, 6.97, 14.21], [-3.888, 3.642, 14.476], [-0.447, 2.749, 14.588], [-6.206, 9.056, 14.912], [-5.147, 5.389, 15.039], [-1.489, 6.443, 15.101], [0.736, 6.001, 15.336], [-3.992, 8.576, 15.349], [-2.126, 4.141, 15.419], [-6.914, 6.728, 15.227], [-4.496, 5.512, 17.27], [0.277, 2.854, 17.09], [-1.573, 7.372, 17.268], [-6.34, 9.937, 17.172], [-2.874, 3.991, 17.802], [-7.714, 6.508, 17.657], [-3.765, 7.847, 17.753], [1.022, 5.215, 17.673], [-1.124, 5.755, 18.386], [-5.924, 8.346, 18.349], [-1.314, 2.395, 18.275], [-6.138, 5.025, 18.375], [-3.727, 3.72, 20.085], [-8.511, 6.289, 20.107], [-3.528, 7.047, 20.114], [1.261, 4.444, 20.015], [-1.365, 6.553, 20.706], [-6.148, 9.121, 20.686], [-5.317, 5.223, 20.757], [-0.546, 2.608, 20.662], [0.84, 6.062, 21.163], [-3.95, 8.646, 21.261], [-2.093, 4.184, 21.211], [-6.939, 6.742, 21.319], [-4.504, 5.441, 23.116], [0.227, 2.786, 23.061], [-1.534, 7.312, 23.096], [-6.465, 9.829, 22.974], [-2.754, 4.057, 23.46], [-7.662, 6.492, 23.693], [-3.731, 7.886, 23.549], [0.872, 5.027, 23.254]]}, "structure_relaxed_in_r2scan": {"lattice_angstrom": [[3.188, 5.194, 0.0], [-9.565, 5.194, 0.0], [3.502, -2.0, 39.743]], "species": ["S", "S", "S", "S", "S", "Cu", "Cu", "S", "S", "S", "S", "S", "Cu", "Cu", "Cu", "S", "Ga", "Ga", "Ga", "N", "N", "Ga", "N", "N", "N", "Ga", "N", "Ga", "Ga", "N", "Ga", "Ga", "N", "Ga", "Ga", "N", "Ga", "N", "N", "N", "N", "N", "N", "Ga", "Ga", "Ga", "Ga", "Ga", "N", "Ga", "N", "Ga", "N", "Ga", "N", "Ga", "N", "Ga", "N", "Ga", "N", "Ga", "N", "Ga", "N", "Ga", "N", "Ga", "N", "Ga", "N", "Ga", "N", "Ga", "N", "Ga", "N", "Ga", "N", "Ga", "N", "Ga", "N", "Ga", "N", "Ga", "N", "Ga", "N", "Ga", "N", "Ga", "N", "Ga", "N", "Ga", "N", "Ga", "N", "Ga", "N", "Ga", "N", "Ga", "N", "Ga", "N", "Ga", "N", "Ga", "N", "Ga", "Ga", "Ga", "Ga", "N", "N", "N", "N", "Ga", "N", "N", "N", "Ga", "N", "Ga", "Ga", "N", "Ga", "Ga", "Ga", "Ga", "N", "N", "N", "N", "N", "Ga", "Ga", "N", "Ga", "Ga", "S", "S", "Cu", "Cu", "S", "Cu", "S", "S", "S", "S", "S", "Cu", "Cu", "Cu", "Cu", "S", "S", "S", "S", "S", "S", "S", "S", "Cu", "Cu", "Cu", "Cu", "S", "S", "S", "S", "S", "S", "S", "S", "Cu", "Cu", "Cu", "Cu", "S", "S", "S", "S", "S", "S", "S", "S", "Cu", "Cu", "Cu", "Cu"], "cartesian_positions_angstrom": [[-0.012, 1.731, -15.492], [-4.612, 7.659, -15.589], [0.143, 5.104, -15.554], [-4.903, 4.427, -15.398], [-2.533, 2.921, -13.95], [-3.699, 4.751, -13.448], [-0.041, 6.041, -13.478], [-6.986, 9.025, -13.238], [-7.216, 5.437, -12.454], [1.956, 5.675, -12.367], [-1.883, 5.626, -12.349], [-5.141, 6.106, -12.324], [-1.676, 3.188, -12.001], [-5.276, 8.406, -11.97], [-7.825, 7.465, -11.764], [-4.781, 3.186, -10.584], [1.615, 5.104, -10.136], [-4.802, 5.394, -10.117], [-1.603, 5.186, -10.073], [-1.544, 3.268, -10.073], [1.571, 3.206, -10.055], [-7.94, 5.204, -10.057], [-4.847, 8.491, -10.02], [0.027, 5.818, -9.234], [-0.006, 0.632, -9.204], [0.005, 2.582, -9.205], [-3.2, 5.866, -9.186], [-3.06, 2.551, -9.202], [-3.303, 7.806, -9.183], [-6.371, 5.878, -9.147], [-6.416, 7.84, -9.151], [0.007, 5.17, -7.369], [-3.194, 3.227, -7.375], [-3.199, 5.182, -7.351], [-6.377, 10.389, -7.351], [-3.184, 8.437, -7.349], [-6.373, 5.198, -7.328], [-0.006, 3.225, -7.335], [-6.385, 8.442, -7.296], [-1.593, 5.824, -6.457], [1.586, 5.835, -6.444], [-7.972, 5.836, -6.43], [-4.776, 5.837, -6.427], [-1.592, 7.779, -6.449], [-1.596, 2.596, -6.432], [-7.981, 7.793, -6.419], [-4.785, 7.797, -6.422], [-1.593, 5.195, -4.604], [-1.598, 3.24, -4.595], [1.593, 5.195, -4.6], [1.592, 3.242, -4.582], [-4.781, 5.19, -4.592], [-4.782, 3.233, -4.606], [-7.972, 5.195, -4.594], [-4.779, 8.435, -4.587], [-3.188, 2.599, -3.682], [0.0, 5.836, -3.682], [0.0, 2.599, -3.682], [0.0, 0.642, -3.682], [-3.188, 7.792, -3.682], [-3.188, 5.836, -3.682], [-6.377, 7.792, -3.682], [-6.377, 5.836, -3.682], [0.0, 5.196, -1.841], [0.0, 3.239, -1.841], [0.0, 0.002, -1.841], [-6.377, 8.433, -1.841], [-3.188, 5.196, -1.841], [-3.188, 3.239, -1.841], [-6.377, 5.196, -1.841], [-3.188, 8.433, -1.841], [-1.594, 2.599, -0.92], [1.594, 5.836, -0.92], [1.594, 2.599, -0.92], [-7.971, 5.836, -0.92], [-4.783, 2.599, -0.92], [-1.594, 5.836, -0.92], [-4.783, 7.792, -0.92], [-4.783, 5.836, -0.92], [1.594, 5.196, 0.92], [1.594, 3.239, 0.92], [-7.971, 5.196, 0.92], [-4.783, 8.433, 0.92], [-1.594, 5.196, 0.92], [-1.594, 3.239, 0.92], [-4.783, 5.196, 0.92], [-4.783, 3.239, 0.92], [0.0, 2.599, 1.841], [0.0, 0.642, 1.841], [-6.377, 7.792, 1.841], [-6.377, 5.836, 1.841], [-3.188, 2.599, 1.841], [0.0, 5.836, 1.841], [-3.188, 7.792, 1.841], [-3.188, 5.836, 1.841], [0.0, 0.002, 3.682], [-6.377, 8.433, 3.682], [-6.377, 5.196, 3.682], [-3.188, 8.433, 3.682], [0.0, 5.196, 3.682], [0.0, 3.239, 3.682], [-3.188, 5.196, 3.682], [-3.188, 3.239, 3.682], [1.589, 2.6, 4.583], [-7.97, 5.841, 4.579], [-4.777, 7.786, 4.579], [-4.779, 5.829, 4.603], [-1.592, 2.602, 4.607], [1.59, 5.842, 4.599], [-4.783, 2.6, 4.608], [-1.595, 5.836, 4.611], [-7.978, 5.192, 6.405], [-4.782, 5.189, 6.438], [-1.587, 5.192, 6.448], [1.599, 5.204, 6.437], [1.583, 3.251, 6.409], [-4.764, 8.43, 6.403], [-1.59, 3.238, 6.464], [-4.781, 3.235, 6.469], [-6.375, 7.786, 7.269], [0.012, 0.654, 7.319], [-6.383, 5.825, 7.322], [-3.183, 5.851, 7.372], [0.024, 2.596, 7.368], [-0.01, 5.83, 7.386], [-3.184, 2.59, 7.38], [-3.205, 7.806, 7.375], [-6.345, 8.442, 9.041], [-3.201, 5.204, 9.176], [-6.494, 5.212, 9.166], [-6.336, 10.396, 9.177], [0.125, 5.156, 9.217], [-3.147, 3.271, 9.217], [0.062, 3.234, 9.245], [-3.266, 8.44, 9.244], [1.66, 5.798, 10.058], [-4.832, 5.793, 10.07], [-1.524, 2.52, 10.12], [-7.835, 7.793, 10.106], [-7.984, 5.893, 10.108], [-4.9, 7.812, 10.164], [-4.796, 2.906, 10.201], [-1.588, 5.873, 10.68], [-4.971, 4.852, 11.595], [1.74, 5.379, 12.028], [-8.316, 5.446, 12.003], [-6.212, 8.413, 11.991], [-3.22, 3.82, 12.409], [-1.413, 2.575, 12.391], [1.244, 4.484, 14.071], [-8.575, 6.142, 14.094], [-3.547, 6.956, 14.233], [-3.925, 3.617, 14.508], [-0.47, 2.721, 14.651], [-6.187, 9.09, 14.881], [-5.233, 5.324, 15.072], [-1.486, 6.463, 15.082], [0.728, 5.975, 15.366], [-3.995, 8.569, 15.373], [-2.164, 4.13, 15.451], [-6.929, 6.758, 15.222], [-4.505, 5.52, 17.288], [0.275, 2.851, 17.084], [-1.59, 7.368, 17.281], [-6.337, 9.942, 17.188], [-2.931, 3.941, 17.775], [-7.758, 6.485, 17.658], [-3.762, 7.833, 17.803], [1.039, 5.23, 17.707], [-1.099, 5.763, 18.417], [-5.917, 8.354, 18.37], [-1.32, 2.419, 18.269], [-6.141, 5.07, 18.415], [-3.727, 3.746, 20.071], [-8.521, 6.314, 20.118], [-3.519, 7.063, 20.111], [1.273, 4.443, 20.014], [-1.342, 6.553, 20.676], [-6.152, 9.117, 20.681], [-5.315, 5.25, 20.733], [-0.573, 2.58, 20.672], [0.842, 6.055, 21.18], [-3.974, 8.651, 21.264], [-2.087, 4.168, 21.209], [-6.95, 6.712, 21.344], [-4.496, 5.45, 23.084], [0.223, 2.788, 23.123], [-1.501, 7.323, 23.079], [-6.487, 9.824, 22.948], [-2.794, 3.99, 23.456], [-7.609, 6.541, 23.74], [-3.69, 7.924, 23.562], [0.866, 4.999, 23.264]]}}, {"contact_face": "(100)", "contact_strains_percent": [5.9, -6.6], "area_angstrom2": 66.2, "formula": "Cu23Ga64N62S40", "electron_barrier_eV": 1.15, "hole_barrier_eV": 2.0, "interface_energy_J_per_m2": 0.94, "rough_electron_barriers_at_the_semiconductors_upper_and_lower_faces_from_the_field_in_its_middle_eV": [1.42, 0.88], "k_mesh": [4, 4, 1], "largest_force_eV_per_angstrom": 0.067, "relaxation_settled": true, "thickest_mixed_layer_angstrom": 0.0, "contact_atoms": 63, "contact_atoms_over_3.6_angstrom_from_the_semiconductors": 48, "structure_from_the_learned_potential": {"lattice_angstrom": [[3.188, 5.194, 0.0], [-9.565, 5.194, 0.0], [-1.987, -1.055, 38.301]], "species": ["Cu", "Cu", "Cu", "Cu", "S", "S", "S", "S", "Cu", "S", "S", "Cu", "Cu", "S", "S", "Ga", "Ga", "N", "N", "Ga", "Ga", "N", "N", "N", "Ga", "Ga", "Ga", "N", "Ga", "N", "Ga", "N", "Ga", "N", "Ga", "N", "Ga", "N", "N", "N", "Ga", "N", "N", "Ga", "Ga", "Ga", "Ga", "N", "Ga", "N", "Ga", "N", "Ga", "N", "Ga", "N", "Ga", "N", "Ga", "N", "Ga", "N", "Ga", "N", "Ga", "N", "Ga", "N", "Ga", "N", "Ga", "N", "Ga", "N", "Ga", "N", "Ga", "N", "Ga", "N", "Ga", "N", "Ga", "N", "Ga", "N", "Ga", "N", "Ga", "N", "Ga", "N", "Ga", "N", "Ga", "N", "Ga", "N", "Ga", "N", "Ga", "N", "Ga", "N", "Ga", "N", "Ga", "N", "Ga", "N", "Ga", "N", "Ga", "Ga", "Ga", "N", "N", "N", "Ga", "N", "N", "N", "Ga", "N", "Ga", "Ga", "N", "Ga", "Ga", "Ga", "Ga", "N", "N", "N", "Ga", "N", "N", "Ga", "Ga", "N", "Ga", "S", "Cu", "Cu", "Cu", "S", "S", "S", "Cu", "S", "S", "S", "S", "Cu", "Cu", "Cu", "Cu", "S", "S", "S", "S", "S", "S", "S", "S", "Cu", "Cu", "Cu", "Cu", "S", "S", "S", "S", "S", "S", "S", "S", "Cu", "Cu", "Cu", "Cu", "S", "S", "S", "S", "S", "S", "S", "S"], "cartesian_positions_angstrom": [[-2.397, 3.058, -14.993], [1.948, 4.557, -14.87], [-3.074, 6.815, -14.777], [-7.076, 5.534, -14.461], [-4.437, 3.347, -14.106], [-4.658, 8.264, -13.92], [0.053, 5.41, -13.936], [0.321, 0.926, -13.855], [0.414, 3.227, -13.252], [-2.606, 6.305, -12.197], [-6.342, 5.484, -12.07], [-5.229, 3.324, -12.0], [-4.748, 7.172, -11.785], [1.898, 3.742, -11.696], [-1.582, 3.15, -10.703], [-1.709, 5.436, -10.285], [-7.832, 5.084, -10.166], [-4.786, 8.375, -10.118], [-4.849, 3.338, -10.036], [1.599, 5.251, -10.016], [-4.83, 5.242, -9.975], [1.67, 3.265, -9.984], [-0.059, 5.862, -9.302], [0.08, 0.619, -9.283], [-3.307, 2.631, -9.227], [0.077, 2.543, -9.229], [-3.222, 7.833, -9.166], [-3.202, 5.864, -9.134], [-6.294, 7.769, -9.15], [-6.411, 5.845, -9.063], [-0.026, 5.188, -7.4], [-0.004, 3.228, -7.421], [-6.347, 10.373, -7.366], [-3.179, 3.228, -7.385], [-3.19, 5.19, -7.326], [-6.371, 8.436, -7.325], [-6.386, 5.18, -7.27], [-3.196, 8.427, -7.302], [1.589, 5.824, -6.502], [-1.581, 5.827, -6.447], [-1.592, 2.587, -6.465], [-7.992, 5.849, -6.414], [-4.776, 5.828, -6.404], [-7.972, 7.8, -6.436], [-1.592, 7.788, -6.43], [-4.782, 7.782, -6.402], [-1.59, 5.19, -4.595], [-1.592, 3.228, -4.625], [1.593, 5.203, -4.614], [1.588, 3.247, -4.606], [-4.78, 5.187, -4.575], [-4.777, 3.233, -4.598], [-7.976, 5.195, -4.58], [-4.784, 8.438, -4.581], [-3.188, 2.599, -3.682], [0.0, 5.836, -3.682], [0.0, 2.599, -3.682], [0.0, 0.642, -3.682], [-3.188, 7.792, -3.682], [-3.188, 5.836, -3.682], [-6.377, 7.792, -3.682], [-6.377, 5.836, -3.682], [0.0, 5.196, -1.841], [0.0, 3.239, -1.841], [0.0, 0.002, -1.841], [-6.377, 8.433, -1.841], [-3.188, 5.196, -1.841], [-3.188, 3.239, -1.841], [-6.377, 5.196, -1.841], [-3.188, 8.433, -1.841], [-1.594, 2.599, -0.92], [1.594, 5.836, -0.92], [1.594, 2.599, -0.92], [-7.971, 5.836, -0.92], [-4.783, 2.599, -0.92], [-1.594, 5.836, -0.92], [-4.783, 7.792, -0.92], [-4.783, 5.836, -0.92], [1.594, 5.196, 0.92], [1.594, 3.239, 0.92], [-7.971, 5.196, 0.92], [-4.783, 8.433, 0.92], [-1.594, 5.196, 0.92], [-1.594, 3.239, 0.92], [-4.783, 5.196, 0.92], [-4.783, 3.239, 0.92], [0.0, 2.599, 1.841], [0.0, 0.642, 1.841], [-6.377, 7.792, 1.841], [-6.377, 5.836, 1.841], [-3.188, 2.599, 1.841], [0.0, 5.836, 1.841], [-3.188, 7.792, 1.841], [-3.188, 5.836, 1.841], [0.0, 0.002, 3.682], [-6.377, 8.433, 3.682], [-6.377, 5.196, 3.682], [-3.188, 8.433, 3.682], [0.0, 5.196, 3.682], [0.0, 3.239, 3.682], [-3.188, 5.196, 3.682], [-3.188, 3.239, 3.682], [1.594, 2.606, 4.607], [-7.976, 5.845, 4.596], [-4.787, 7.79, 4.577], [-4.782, 5.837, 4.586], [-1.592, 2.602, 4.609], [1.594, 5.836, 4.612], [-4.777, 2.593, 4.585], [-1.592, 5.831, 4.606], [-4.784, 5.192, 6.421], [-4.798, 8.448, 6.396], [-7.97, 5.207, 6.43], [-1.597, 5.203, 6.451], [1.594, 5.194, 6.454], [-4.767, 3.236, 6.416], [1.59, 3.238, 6.464], [-1.583, 3.243, 6.464], [-3.202, 7.789, 7.268], [-6.372, 5.85, 7.322], [-3.203, 5.836, 7.344], [0.011, 5.849, 7.381], [-6.356, 7.79, 7.346], [-0.008, 0.636, 7.387], [-3.186, 2.617, 7.367], [0.002, 2.593, 7.393], [-3.225, 8.477, 9.041], [-6.362, 5.221, 9.175], [-0.078, 5.213, 9.211], [-6.266, 10.325, 9.203], [-3.243, 5.259, 9.232], [-3.212, 3.3, 9.218], [-6.318, 8.4, 9.214], [0.022, 3.261, 9.248], [-1.681, 7.856, 9.976], [-1.636, 5.947, 10.023], [-7.938, 5.79, 10.084], [-7.911, 7.721, 10.106], [-4.679, 7.744, 10.116], [-4.816, 5.831, 10.165], [-1.618, 2.856, 10.224], [1.604, 5.795, 10.659], [-5.139, 5.022, 11.921], [-1.539, 6.099, 11.993], [-7.904, 5.444, 12.019], [-3.034, 8.112, 12.002], [-1.726, 3.876, 12.262], [-7.228, 7.705, 12.331], [0.289, 3.139, 12.596], [-0.459, 6.869, 13.898], [-4.782, 4.904, 14.155], [-8.174, 4.736, 14.141], [-0.188, 2.194, 14.585], [-3.505, 8.349, 14.841], [-7.499, 6.96, 15.014], [-2.717, 4.558, 15.092], [1.21, 5.767, 15.0], [-0.59, 3.88, 15.606], [-5.262, 6.565, 15.283], [-6.717, 9.417, 15.231], [-1.964, 6.752, 15.31], [-8.306, 6.813, 17.267], [-3.585, 4.177, 17.226], [-2.194, 1.322, 17.208], [-6.954, 3.949, 17.141], [-0.329, 3.169, 17.88], [-5.108, 5.795, 17.716], [-5.943, 9.638, 17.719], [-1.184, 7.016, 17.707], [1.467, 4.925, 18.368], [-3.343, 7.553, 18.318], [-2.007, 4.634, 18.439], [-6.699, 7.264, 18.417], [-3.559, 2.031, 20.055], [-8.349, 4.68, 20.157], [-0.12, 2.338, 20.129], [-4.952, 4.947, 20.109], [-7.537, 7.024, 20.801], [-2.773, 4.404, 20.731], [1.198, 5.667, 20.673], [-3.545, 8.39, 20.698], [-0.547, 3.969, 21.25], [-5.348, 6.539, 21.291], [-6.724, 9.433, 21.384], [-2.002, 6.803, 21.198], [-8.302, 6.874, 23.214], [-3.483, 4.184, 23.012], [-2.27, 1.288, 23.06], [-6.906, 3.968, 23.116]]}, "structure_relaxed_in_r2scan": {"lattice_angstrom": [[3.188, 5.194, 0.0], [-9.565, 5.194, 0.0], [-1.993, -1.034, 38.371]], "species": ["Cu", "Cu", "Cu", "Cu", "S", "S", "S", "S", "Cu", "S", "S", "Cu", "Cu", "S", "S", "Ga", "Ga", "N", "N", "Ga", "Ga", "N", "N", "N", "Ga", "Ga", "Ga", "N", "Ga", "N", "Ga", "N", "Ga", "N", "Ga", "N", "Ga", "N", "N", "N", "Ga", "N", "N", "Ga", "Ga", "Ga", "Ga", "N", "Ga", "N", "Ga", "N", "Ga", "N", "Ga", "N", "Ga", "N", "Ga", "N", "Ga", "N", "Ga", "N", "Ga", "N", "Ga", "N", "Ga", "N", "Ga", "N", "Ga", "N", "Ga", "N", "Ga", "N", "Ga", "N", "Ga", "N", "Ga", "N", "Ga", "N", "Ga", "N", "Ga", "N", "Ga", "N", "Ga", "N", "Ga", "N", "Ga", "N", "Ga", "N", "Ga", "N", "Ga", "N", "Ga", "N", "Ga", "N", "Ga", "N", "Ga", "N", "Ga", "Ga", "Ga", "N", "N", "N", "Ga", "N", "N", "N", "Ga", "N", "Ga", "Ga", "N", "Ga", "Ga", "Ga", "Ga", "N", "N", "N", "Ga", "N", "N", "Ga", "Ga", "N", "Ga", "S", "Cu", "Cu", "Cu", "S", "S", "S", "Cu", "S", "S", "S", "S", "Cu", "Cu", "Cu", "Cu", "S", "S", "S", "S", "S", "S", "S", "S", "Cu", "Cu", "Cu", "Cu", "S", "S", "S", "S", "S", "S", "S", "S", "Cu", "Cu", "Cu", "Cu", "S", "S", "S", "S", "S", "S", "S", "S"], "cartesian_positions_angstrom": [[-2.417, 3.02, -14.968], [1.92, 4.534, -14.884], [-3.157, 6.721, -14.797], [-7.116, 5.551, -14.512], [-4.425, 3.375, -14.064], [-4.657, 8.2, -13.936], [0.042, 5.422, -13.957], [0.301, 0.844, -13.855], [0.377, 3.244, -13.236], [-2.578, 6.324, -12.195], [-6.394, 5.491, -12.092], [-5.213, 3.343, -11.97], [-4.773, 7.152, -11.807], [1.873, 3.769, -11.694], [-1.573, 3.164, -10.682], [-1.709, 5.454, -10.286], [-7.828, 5.09, -10.178], [-4.782, 8.382, -10.103], [-4.842, 3.379, -10.013], [1.597, 5.268, -10.018], [-4.818, 5.283, -10.0], [1.674, 3.289, -9.968], [-0.06, 5.88, -9.289], [0.081, 0.629, -9.281], [-3.305, 2.645, -9.227], [0.088, 2.552, -9.227], [-3.215, 7.85, -9.163], [-3.189, 5.885, -9.125], [-6.293, 7.78, -9.15], [-6.407, 5.856, -9.065], [-0.026, 5.194, -7.402], [-0.002, 3.234, -7.413], [-6.345, 10.379, -7.373], [-3.178, 3.237, -7.377], [-3.187, 5.198, -7.328], [-6.368, 8.443, -7.317], [-6.382, 5.189, -7.278], [-3.194, 8.438, -7.292], [1.59, 5.827, -6.5], [-1.578, 5.833, -6.441], [-1.592, 2.59, -6.465], [-7.991, 5.853, -6.414], [-4.773, 5.834, -6.401], [-7.97, 7.804, -6.436], [-1.59, 7.793, -6.43], [-4.78, 7.787, -6.402], [-1.59, 5.19, -4.596], [-1.592, 3.23, -4.621], [1.594, 5.203, -4.616], [1.588, 3.249, -4.603], [-4.78, 5.189, -4.578], [-4.776, 3.235, -4.594], [-7.976, 5.196, -4.583], [-4.784, 8.439, -4.577], [-3.188, 2.599, -3.682], [0.0, 5.836, -3.682], [0.0, 2.599, -3.682], [0.0, 0.642, -3.682], [-3.188, 7.792, -3.682], [-3.188, 5.836, -3.682], [-6.377, 7.792, -3.682], [-6.377, 5.836, -3.682], [0.0, 5.196, -1.841], [0.0, 3.239, -1.841], [0.0, 0.002, -1.841], [-6.377, 8.433, -1.841], [-3.188, 5.196, -1.841], [-3.188, 3.239, -1.841], [-6.377, 5.196, -1.841], [-3.188, 8.433, -1.841], [-1.594, 2.599, -0.92], [1.594, 5.836, -0.92], [1.594, 2.599, -0.92], [-7.971, 5.836, -0.92], [-4.783, 2.599, -0.92], [-1.594, 5.836, -0.92], [-4.783, 7.792, -0.92], [-4.783, 5.836, -0.92], [1.594, 5.196, 0.92], [1.594, 3.239, 0.92], [-7.971, 5.196, 0.92], [-4.783, 8.433, 0.92], [-1.594, 5.196, 0.92], [-1.594, 3.239, 0.92], [-4.783, 5.196, 0.92], [-4.783, 3.239, 0.92], [0.0, 2.599, 1.841], [0.0, 0.642, 1.841], [-6.377, 7.792, 1.841], [-6.377, 5.836, 1.841], [-3.188, 2.599, 1.841], [0.0, 5.836, 1.841], [-3.188, 7.792, 1.841], [-3.188, 5.836, 1.841], [0.0, 0.002, 3.682], [-6.377, 8.433, 3.682], [-6.377, 5.196, 3.682], [-3.188, 8.433, 3.682], [0.0, 5.196, 3.682], [0.0, 3.239, 3.682], [-3.188, 5.196, 3.682], [-3.188, 3.239, 3.682], [1.593, 2.604, 4.608], [-7.976, 5.846, 4.588], [-4.788, 7.79, 4.576], [-4.782, 5.838, 4.575], [-1.592, 2.6, 4.61], [1.594, 5.835, 4.606], [-4.776, 2.592, 4.584], [-1.591, 5.831, 4.599], [-4.783, 5.192, 6.41], [-4.799, 8.45, 6.388], [-7.972, 5.207, 6.426], [-1.595, 5.202, 6.447], [1.593, 5.193, 6.452], [-4.762, 3.237, 6.408], [1.59, 3.238, 6.46], [-1.582, 3.243, 6.46], [-3.2, 7.789, 7.253], [-6.369, 5.852, 7.301], [-3.203, 5.838, 7.324], [0.01, 5.85, 7.374], [-6.355, 7.79, 7.342], [-0.008, 0.636, 7.376], [-3.185, 2.615, 7.364], [0.001, 2.592, 7.393], [-3.221, 8.476, 9.021], [-6.361, 5.218, 9.154], [-0.079, 5.21, 9.209], [-6.268, 10.319, 9.197], [-3.24, 5.264, 9.212], [-3.209, 3.308, 9.208], [-6.316, 8.396, 9.209], [0.024, 3.263, 9.241], [-1.682, 7.863, 9.964], [-1.639, 5.961, 9.995], [-7.932, 5.786, 10.05], [-7.911, 7.709, 10.101], [-4.675, 7.746, 10.106], [-4.815, 5.835, 10.132], [-1.616, 2.863, 10.215], [1.602, 5.809, 10.645], [-5.09, 5.089, 11.932], [-1.562, 6.116, 11.968], [-7.836, 5.43, 12.008], [-3.076, 8.168, 11.978], [-1.757, 3.904, 12.246], [-7.308, 7.742, 12.316], [0.214, 3.142, 12.68], [-0.479, 6.826, 13.895], [-4.8, 4.909, 14.149], [-8.162, 4.771, 14.167], [-0.219, 2.151, 14.624], [-3.475, 8.364, 14.791], [-7.54, 6.884, 15.095], [-2.754, 4.562, 15.141], [1.205, 5.77, 15.007], [-0.623, 3.839, 15.644], [-5.286, 6.59, 15.247], [-6.72, 9.424, 15.223], [-1.971, 6.761, 15.324], [-8.285, 6.807, 17.314], [-3.594, 4.182, 17.27], [-2.216, 1.302, 17.241], [-6.953, 3.931, 17.182], [-0.342, 3.124, 17.908], [-5.123, 5.729, 17.845], [-5.905, 9.641, 17.795], [-1.153, 7.039, 17.812], [1.493, 4.902, 18.389], [-3.321, 7.534, 18.36], [-1.986, 4.618, 18.472], [-6.663, 7.258, 18.469], [-3.528, 2.009, 20.139], [-8.322, 4.654, 20.226], [-0.096, 2.325, 20.152], [-4.928, 4.928, 20.171], [-7.504, 7.034, 20.789], [-2.744, 4.41, 20.748], [1.212, 5.615, 20.669], [-3.579, 8.306, 20.71], [-0.546, 3.951, 21.283], [-5.347, 6.525, 21.346], [-6.718, 9.447, 21.457], [-1.995, 6.809, 21.275], [-8.316, 6.892, 23.26], [-3.487, 4.208, 23.033], [-2.288, 1.287, 23.178], [-6.931, 3.973, 23.197]]}}], "notes_on_the_results": {"notes": ["the search could add or remove atoms at the chemical potentials given, as if from a reservoir, and the interface energy includes what that gained; had the two crystals been their only source, with pure elements left over, the same cells would give 1.10 J/m², or less if those elements reacted in turn"]}, "run_times": ["structure search with the learned potential PET-MAD, 2 runs (189 to 193 atoms): 938 to 1,478 s each on 16 vCPUs (AMD EPYC).", "r²SCAN relaxation in our DFT code, 2 runs (189 to 193 atoms): 265 to 319 s each on 16 vCPUs (AMD EPYC, Intel Xeon).", "r²SCAN single point in our DFT code (193 atoms): 1,708 s on 16 vCPUs (AMD EPYC).", "r²SCAN single point in our DFT code (189 atoms): 700 s on 16 vCPUs (Intel Xeon)."]}